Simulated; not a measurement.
{"series": "Hf adatoms on free-standing monolayers", "what_changes": "the monolayer", "about": "These values are gathered from the members' own records, and the series may have further members that aren't given here. A pair of members is compared in the methods that have both. The methods disagree on it if two put it in opposite orders, each by more than any stated margin, and it's otherwise too close to tell if one is within that margin. Signs are counted likewise. A percentage is null where the mean size is within the margin. Agreement between methods doesn't show that they're right.", "quantities": [{"quantity": "barrier for hopping, in the easiest direction, in eV", "methods_and_checks": ["Plane-wave PAW in the DFT code. Sites and paths were searched on a learned potential that was corrected to each member's first method, and were converged in every semilocal one, while any hybrid's values are single points. A barrier for hopping is the highest saddle on the lowest route that was found from the adatom's lowest site to a copy of it, less that site's energy. On flat faces, mostly of metals, r²SCAN+rVV10's barriers have a median error of 26% against 87 measurements, which misses our mark of 20%. Only 9 of them weren't on metals."], "members": [{"member": "graphene", "note": "Its own record lists a doubt.", "r²SCAN+rVV10": 0.38}, {"member": "monolayer 1T-HfSe₂", "note": "Its own record lists a doubt.", "r²SCAN+rVV10": 0.716, "rev-vdW-DF2": 0.703, "PBEsol": 0.803, "HSE06": 0.766}, {"member": "monolayer 1T-HfS₂", "note": "Its own record lists a doubt.", "r²SCAN+rVV10": 0.823, "rev-vdW-DF2": 0.786, "PBEsol": 0.887, "HSE06": 0.826}, {"member": "monolayer 1T-SnS₂", "note": "Its own record lists a doubt.", "r²SCAN+rVV10": 0.793, "rev-vdW-DF2": 0.832, "PBEsol": 0.805, "HSE06": 0.442}, {"member": "monolayer 1T-ZrS₂", "note": "Its own record lists a doubt.", "PBEsol": 0.987}, {"member": "monolayer MoSe₂", "note": "Its own record lists a doubt, and the adatom is only metastable on the surface. A rearranged structure has an adsorption energy of -4.56 eV in r²SCAN+rVV10.", "rev-vdW-DF2": 0.525, "PBEsol": 0.536}, {"member": "monolayer MoS₂", "note": "Its own record lists a doubt, and the adatom is only metastable on the surface. A rearranged structure has an adsorption energy of -4.61 eV in r²SCAN+rVV10.", "PBEsol": 0.609}, {"member": "monolayer MoTe₂", "note": "Its own record lists a doubt, and the adatom is only metastable on the surface. A rearranged structure has an adsorption energy of -4.61 eV in r²SCAN+rVV10.", "r²SCAN+rVV10": 0.597, "rev-vdW-DF2": 0.648, "HSE06": 0.65}, {"member": "monolayer WSe₂", "note": "Its own record lists a doubt, and the adatom is only metastable on the surface. A rearranged structure has an adsorption energy of -4.19 eV in r²SCAN+rVV10.", "r²SCAN+rVV10": 0.609, "rev-vdW-DF2": 0.66, "PBEsol": 0.774, "HSE06": 0.577}, {"member": "monolayer WS₂", "note": "Its own record lists a doubt, and the adatom is only metastable on the surface. A rearranged structure has an adsorption energy of -4.23 eV in r²SCAN+rVV10.", "r²SCAN+rVV10": 0.689, "HSE06": 0.765}, {"member": "monolayer h-BN", "note": "Its own record lists a doubt.", "r²SCAN+rVV10": 0.166, "rev-vdW-DF2": 0.107, "PBEsol": 0.192, "HSE06": 0.088}]}, {"quantity": "adsorption energy, in eV", "methods_and_checks": ["Plane-wave PAW in the DFT code. Sites and paths were searched on a learned potential that was corrected to each member's first method, and were converged in every semilocal one, while any hybrid's values are single points. An adsorption energy is from the clean slab and the free atom, and is negative where the atom binds. Against 26 measured adsorption energies of metal atoms, nearly all on metals, r²SCAN+rVV10's median error is 26% (0.53 eV; always guessing the measured median gives 15%), and it binds too strongly in 21. That misses our mark of 10%."], "members": [{"member": "graphene", "note": "Its own record lists a doubt.", "r²SCAN+rVV10": -1.602, "rev-vdW-DF2": -1.63, "PBEsol": -1.957}, {"member": "monolayer 1T-HfSe₂", "note": "Its own record lists a doubt.", "r²SCAN+rVV10": -4.531, "rev-vdW-DF2": -4.717, "PBEsol": -5.527, "HSE06+D3(BJ)": -4.547}, {"member": "monolayer 1T-HfS₂", "note": "Its own record lists a doubt.", "r²SCAN+rVV10": -4.856, "rev-vdW-DF2": -5.033, "PBEsol": -5.848, "HSE06+D3(BJ)": -4.782}, {"member": "monolayer 1T-PtSe₂", "note": "Its own record lists a doubt, and the adatom is only metastable on the surface. A rearranged structure has an adsorption energy of -7.87 eV in r²SCAN+rVV10.", "r²SCAN+rVV10": -5.813, "rev-vdW-DF2": -5.665, "PBEsol": -6.144, "HSE06+D3(BJ)": -5.938}, {"member": "monolayer 1T-PtS₂", "note": "Its own record lists a doubt, and the adatom is only metastable on the surface. A rearranged structure has an adsorption energy of -8.41 eV in r²SCAN+rVV10.", "r²SCAN+rVV10": -5.955, "rev-vdW-DF2": -5.786, "PBEsol": -6.272, "HSE06+D3(BJ)": -6.129}, {"member": "monolayer 1T-SnS₂", "note": "Its own record lists a doubt.", "r²SCAN+rVV10": -6.61, "rev-vdW-DF2": -6.992, "PBEsol": -7.252, "HSE06+D3(BJ)": -6.345}, {"member": "monolayer 1T-ZrS₂", "note": "Its own record lists a doubt.", "r²SCAN+rVV10": -5.551, "rev-vdW-DF2": -5.641, "PBEsol": -6.43, "HSE06+D3(BJ)": -5.545}, {"member": "monolayer MoSe₂", "note": "Its own record lists a doubt, and the adatom is only metastable on the surface. A rearranged structure has an adsorption energy of -4.56 eV in r²SCAN+rVV10.", "r²SCAN+rVV10": -2.312, "rev-vdW-DF2": -2.179, "PBEsol": -2.552, "HSE06+D3(BJ)": -2.297}, {"member": "monolayer MoS₂", "note": "Its own record lists a doubt, and the adatom is only metastable on the surface. A rearranged structure has an adsorption energy of -4.61 eV in r²SCAN+rVV10.", "r²SCAN+rVV10": -2.996, "rev-vdW-DF2": -2.901, "PBEsol": -3.357, "HSE06+D3(BJ)": -2.972}, {"member": "monolayer MoTe₂", "note": "Its own record lists a doubt, and the adatom is only metastable on the surface. A rearranged structure has an adsorption energy of -4.61 eV in r²SCAN+rVV10.", "r²SCAN+rVV10": -2.144, "rev-vdW-DF2": -1.985, "HSE06+D3(BJ)": -2.219}, {"member": "monolayer WSe₂", "note": "Its own record lists a doubt, and the adatom is only metastable on the surface. A rearranged structure has an adsorption energy of -4.19 eV in r²SCAN+rVV10.", "r²SCAN+rVV10": -1.757, "rev-vdW-DF2": -1.768, "PBEsol": -2.145, "HSE06+D3(BJ)": -1.778}, {"member": "monolayer WS₂", "note": "Its own record lists a doubt, and the adatom is only metastable on the surface. A rearranged structure has an adsorption energy of -4.23 eV in r²SCAN+rVV10.", "r²SCAN+rVV10": -2.166, "rev-vdW-DF2": -2.043, "HSE06+D3(BJ)": -2.08}, {"member": "monolayer h-BN", "note": "Its own record lists a doubt.", "r²SCAN+rVV10": -0.856, "rev-vdW-DF2": -0.789, "PBEsol": -1.066, "HSE06+D3(BJ)": -0.656}]}]}